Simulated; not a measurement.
{"step": "CH2CH* → CH2C* + H*", "face": "Mo(110)", "about": "Part of a network of reactions for the thermal atomic layer deposition of Mo on itself. The slab was cut from the crystal at rev-vdW-DF2's lattice (a = 3.149 Å), and is 6.7 Å thick, with its lowest 50% of atoms held. In rev-vdW-DF2's tests of this slab with Cl, CO and an adatom, a finer k-mesh than the energies' moved an energy of adsorption by up to 0.03 eV (1.5%), a wider cell (where the site was the same) by 0.02 eV (0.8%), and more held layers by 0.02 eV (0.9%), where the percentages are of those energies' mean size. ", "method": "Plane-wave PAW DFT in our DFT code. rev-vdW-DF2 made the structures and vibrations, from starts that learned potentials proposed, and r²SCAN+rVV10, optB88-vdW and RPBE are single points on those structures. optB88-vdW is close kin to rev-vdW-DF2, so their agreement shows little, and RPBE has no dispersion, so it binds large fragments too weakly. A star marks what is adsorbed. Each fragment is alone in its cell on a clean face, where a film that grows is crowded and rough. Energies are electronic, with no zero-point energy unless they say so. The slab is Mo64, with its lowest 32 atoms held, in a cell of 1.12 nm² by 22.5 Å, with a dipole correction. Its k-mesh is 2×2 shifted for structures and 3×3 for energies, which are extrapolated from a Gaussian smearing of 0.2 eV. Each energy had a search for lower electronic states. rev-vdW-DF2's also tested for a magnet, and the other methods have spin only where it found one. Wavenumbers are with the slab held still, so by the reduced mass the stretch of a bond to one of its atoms is too low, by up to about half where that atom is much the lighter. Reactants and products are each at their lowest found, and apart, from runs that aren't among those timed here. Atoms count as bonded within 1.22 times the sum of their covalent radii plus 0.1 Å, and hollows of different stacking aren't told apart.", "search": "The learned potential PET-MAD began 18 scans and 40 guesses with the bonds half made, and refined the lowest, which it also tried at 24 other places. Another learned potential climbed from 32 copies of the lowest tops. DFT tried 3 of the lowest paths, and a lower one may exist. Moves between sites and conformers are taken to be faster than the step. One calculator jumped between all these structures, which is the likely cause of any warning on its trajectory's energy.", "known_errors": ["Against 15 barriers of small molecules on Ru, Rh, Ir and NiAl, derived from measurements (three are those of functionals that match molecular beams, one of them RPBE), the mean absolute error was 0.41 eV (46% of the mean size) in rev-vdW-DF2, 0.50 (55%) in r²SCAN+rVV10, 0.35 (39%) in optB88-vdW and 0.16 (18%) in RPBE. On average rev-vdW-DF2 put the 7 from the gas 0.56 eV (77%) too low, the 5 splittings on the surface 0.29 eV (31%) too low and the 3 recombinations 0.28 eV (22%) too high. In rev-vdW-DF2, 29 differences between them of over 0.2 eV (0.87 on average) were 58% off, and 86% had the right sign. So rev-vdW-DF2 missed our pass mark (0.2 eV and 25%, with differences under 50% off and 85% right in sign). RPBE met it. Trends between faces are barely tested. No measured case had a halogen, a precursor or a large ligand, or was on Mo or a silicide.", "A random 162 steps were searched again on PET-MAD alone, about three times as hard and from another seed. In rev-vdW-DF2 its top was over 0.1 eV lower (about 14% of a typical barrier) in 24, and that much higher in 11. Only 10 of the lower ones were converged saddles that lead to the products, and those were at most 0.5 eV lower.", "As a test of the program alone, VASP made r²SCAN+rVV10 single points on the same structures for 1099 steps of smaller fragments without spin. Its barriers differed from our DFT code's by a mean 0.004 eV (0.6% of their mean size), and by at most 0.03."], "outcome": "The top is a saddle that was converged on DFT's forces, with a negative curvature along its mode. DFT relaxations from its two sides gave the structures before and after it. Those could stop at 0.05 eV/Å, so either may be a shelf and no true minimum.", "top_above_the_reactants_eV": {"rev-vdW-DF2": 0.69, "r²SCAN+rVV10": 0.73, "optB88-vdW": 0.69, "RPBE": 0.69, "range": "0.04 eV, 6% of their mean size (0.04 eV without RPBE)"}, "reaction_energy_eV": {"rev-vdW-DF2": -0.21, "r²SCAN+rVV10": -0.28, "optB88-vdW": -0.22, "RPBE": -0.21, "range": "0.07 eV, 30% of their mean size (0.07 eV without RPBE)", "signs": "agree"}, "rates": {"about": "By transition-state theory, at kT/h over the highest in free energy of the top and the two sides, with no tunnelling, diffusion or count of equivalent paths. Where two fragments meet, a constant is per site, and is to be multiplied by both coverages. The adsorbate's atoms vibrate harmonically on a rigid slab, with imaginary modes and those under 50 cm⁻¹ raised to that, which understates the entropy of what is loosely bound.", "°C": [200, 300, 400], "forward": {"rev-vdW-DF2_zero_point_change_to_the_top_eV": -0.13, "rev-vdW-DF2_prefactor_over_the_top_at_300_°C_per_s": "1.6e+13", "log10_rate_constant_per_s": {"rev-vdW-DF2": [7.1, 8.3, 9.1], "r²SCAN+rVV10": [6.8, 7.9, 8.8], "optB88-vdW": [7.1, 8.3, 9.1], "RPBE": [7.1, 8.3, 9.1], "range": [0.3, 0.4, 0.3], "range_without_RPBE": [0.3, 0.4, 0.3]}}, "backward": {"rev-vdW-DF2_zero_point_change_to_the_top_eV": -0.04, "rev-vdW-DF2_prefactor_over_the_top_at_300_°C_per_s": "1.3e+13", "log10_rate_constant_per_s": {"rev-vdW-DF2": [3.8, 5.5, 6.7], "r²SCAN+rVV10": [2.8, 4.6, 6.0], "optB88-vdW": [3.8, 5.5, 6.6], "RPBE": [3.9, 5.5, 6.7], "range": [1.1, 0.9, 0.7], "range_without_RPBE": [1.0, 0.9, 0.7]}}}, "in_rev-vdW-DF2": {"apart": {"CH2CH*": "C to 3 Mo; C to 2 Mo; H to 1 Mo", "CH2C*": "C to 3 Mo; C to 2 Mo", "H*": "H to 3 Mo"}, "along_the_path": {"before": {"eV_against_the_top_on_the_structures_mesh": -0.7, "parting_C1–H2_Å": 1.12, "bonded": "C to 3 Mo; C to 2 Mo; H to 1 Mo"}, "top": {"eV_against_the_top_on_the_structures_mesh": 0.0, "parting_C1–H2_Å": 1.75, "bonded": "C to 3 Mo; H to 1 Mo; C to 2 Mo"}, "after": {"eV_against_the_top_on_the_structures_mesh": -0.95, "parting_C1–H2_Å": 3.4, "bonded": "C to 3 Mo; H to 3 Mo; C to 2 Mo"}}, "at_the_top": {"bonds_to_the_slab_Å": {"C1–Mo(s)": [2.1, 2.12, 2.21], "H2–Mo(s)": [1.78], "C3–Mo(s)": [2.3, 2.63]}, "own_bonds_Å": {"C1–C3": 1.43, "C3–H4": 1.1, "C3–H5": 1.12}, "bader_charge_e": -1.12, "bader_charges_e": {"C1": -0.72, "H2": -0.18, "C3": -0.29, "H4": 0.06, "H5": -0.0}, "work_function_eV": {"clean": 4.84, "with_it": 4.71}, "d_band_centre_of_the_bonded_atoms_when_clean_eV": -0.21, "largest_move_of_a_slab_atom_Å": 0.13, "wavenumbers_cm-1": "861i 180 235 322 365 394 485 513 831 951 1186 1375 1626 2747 2979", "structure_Å": "C1 0.00 0.00 1.31; H2 1.22 -1.11 1.90; C3 -1.25 0.03 2.01; H4 -1.55 -0.75 2.73; H5 -1.65 1.03 2.32; Mo(s) -1.40 -1.09 0.01; Mo(s) 0.49 1.56 -0.02; Mo(s) 1.37 -1.09 0.12; Mo(s) -2.34 1.49 0.12"}}, "run_times": ["a search for a fragment's poses with the learned potential PET-MAD (69 atoms): 136 s on 16 vCPUs (AMD EPYC).", "a search for a step's saddles with the learned potential PET-MAD (69 atoms): 729 s on 16 vCPUs (AMD EPYC).", "rev-vdW-DF2 search for a saddle and its ends in our DFT code, with the learned potential PET-MAD choosing the steps, 2 runs (69 atoms): 319 to 405 s each on 16 vCPUs (AMD EPYC).", "rev-vdW-DF2 relaxation of a slab in our DFT code (64 atoms): 29 s on 16 vCPUs (AMD EPYC).", "rev-vdW-DF2 single point on a slab in our DFT code, with a search for lower electronic states, 3 runs (64 to 69 atoms): 19 to 242 s each on 16 vCPUs (AMD EPYC).", "r²SCAN+rVV10 single point on a slab in our DFT code, with a search for lower electronic states, 2 runs (64 to 69 atoms): 118 to 123 s each on 16 vCPUs (AMD EPYC).", "optB88-vdW single point on a slab in our DFT code, with a search for lower electronic states, 2 runs (64 to 69 atoms): 37 to 47 s each on 16 vCPUs (AMD EPYC).", "RPBE single point on a slab in our DFT code, with a search for lower electronic states, 2 runs (64 to 69 atoms): 32 s each on 16 vCPUs (AMD EPYC).", "searches for saddles and their ends with a learned potential, and not DFT (69 atoms): 16 s on one shared H100.", "rev-vdW-DF2 force constants of an adsorbate by finite differences in our DFT code (69 atoms): 334 s on 16 vCPUs (AMD EPYC)."]}